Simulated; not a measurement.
{"formula": "Mg4Al3", "space_group": "P6_3/m", "property": "plasma frequency and Fermi velocity", "method": {"name": "r²SCAN", "program": "The DFT code and BoltzTraP2 26.3.1", "known_error": "In our tests on 28 metals, its plasma frequencies missed the measured ones by 13% in the median and were mostly too high, most of all in the magnets Fe and FeSn, at 1.7 and 2.6 times the measured."}, "notes": ["BoltzTraP2 interpolated the bands from 4941 irreducible k-points. The sums over the Fermi surface are at 300 K, without spin–orbit coupling. The plasma frequency is Drude's, unscreened. All electrons are taken to have one mean free path λ, which isn't calculated. Correlations that make electrons heavier are left out."], "caution": "The crystal's structure or ground state is in some doubt; see the notes after the results.", "structure": {"cell": {"a": 7.988, "c": 4.92}, "sites": [["Mg", "2c", "1/3", "2/3", 0.25], ["Mg", "6h", 0.0366, 0.2403, 0.25], ["Al", "6h", 0.4835, 0.3869, 0.25]], "relaxed_in": "r²SCAN", "starting_structure": "a calculated one from the Open Quantum Materials Database"}, "values": {"plasma_frequency_eV": 6.71, "rms_fermi_velocity_1e5_m_per_s": 8.71, "resistivity_times_mean_free_path_1e-16_ohm_m2": 10.4, "lowest_plasma_frequency_eV": 6.65, "highest_plasma_frequency_eV": 6.83, "resistivity_times_mean_free_path_along_best_axis_1e-16_ohm_m2": 9.74, "resistivity_times_mean_free_path_along_worst_axis_1e-16_ohm_m2": 10.8}, "ground_state": {"method": "r²SCAN", "program": "dft", "energy_above_hull_meV_per_atom": 59, "magnetic_order": "none"}, "notes_on_the_results": {"notes": ["The plasma frequency is 6.65 eV in the ab plane and 6.83 along c, with a root mean square of 6.71. On their own k-mesh, these sums have 0.44 states per eV and atom at the Fermi level.", "The resistivity times λ is 10.8 × 10⁻¹⁶ Ω m² in the ab plane and 9.74 along c, with a harmonic mean of 10.4.", "The remaining notes are on the crystal's structure and ground state.", "Another structure of this formula, one from Alexandria in space group P6/mmm, lies 19 meV per atom below the crystal."]}, "run_times": {"this_property": ["r²SCAN single point with band energies, 13 runs (14 atoms, 200 k-points): from 8 s (bands at 48 k-points) to 31 s (bands at 1,647 k-points) on 16 vCPUs, summing to 3.8 min.", "BoltzTraP2, band interpolation and Boltzmann transport, 5 runs (14 atoms, 8 bands): from 15 s (112 irreducible k-points) to 40 s (1,691 irreducible k-points) on 4 vCPUs (AMD EPYC), summing to 1.8 min.", "BoltzTraP2, band interpolation and Boltzmann transport (14 atoms, 8 bands, 4,941 irreducible k-points): 1.8 min on 32 vCPUs (AMD EPYC).", "Together these used 2.1 vCPU-hours."]}}